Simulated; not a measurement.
{"formula": "Cs2Cu3SnF12", "space_group": "R-3m", "property": "a calculation that gave no result", "of": {"calculation": "magnetocrystalline anisotropy", "settings": {"functional": "r2SCAN", "self-consistent": false}}, "method": {"name": "magnetocrystalline anisotropy, for the crystal as relaxed in r²SCAN+U (U = 3 eV on Cu)", "program": "dft"}, "notes": ["The remaining notes are on the crystal's structure and ground state.", "A non-collinear magnetic order, of which none was calculated, may be lower.", "In our tests on five chlorides and bromides, the gap in r²SCAN with a U was up to 1.5 eV too narrow. We have tested no fluoride, whose gap may be several eV too narrow.", "r²SCAN+U can choose the wrong magnetic order, or give one to a crystal that really has none."], "caution": "The crystal's structure or ground state is in some doubt; see the notes after the results.", "structure": {"cell": {"a": 7.13, "c": 20.276}, "sites": [["Cs", "6c", 0, 0, 0.394], ["Cu", "9d", 0.5, 0, 0.5], ["Sn", "3a", 0, 0, 0], ["F", "18h", 0.1301, 0.8699, 0.1828], ["F", "18h", 0.133, 0.867, 0.9459]], "relaxed_in": "r²SCAN+U (U = 3 eV on Cu)", "starting_structure": "a calculated one from the Materials Project"}, "ground_state": {"method": "r²SCAN+U", "program": "dft", "energy_above_hull_meV_per_atom": 0, "magnetic_order": "antiferromagnetic"}, "notes_on_the_results": {"notes": ["The anisotropy is not settled, since second variation couldn't be solved, and self-consistent runs alone aren't made for an order of so low a symmetry. The finest k-mesh has 18 points, with a smearing of 0.05 eV.", "The remaining notes are on the crystal's structure and ground state.", "In its magnetic order, a distortion shifts atoms by up to 0.02 Å, which is averaged out in the structure that is given."]}, "run_times": {"this_calculation": ["r²SCAN single point with force-theorem magnetic anisotropy, stopped by an error (36 atoms, 18 k-points, spin-polarised): 2.3 min on 16 vCPUs (AMD EPYC).", "r²SCAN single point (36 atoms, 18 k-points, spin-polarised): 38 s on 16 vCPUs (AMD EPYC).", "pymatgen, Ewald sums of magnetic dipoles: 1 s on 4 vCPUs (AMD EPYC).", "Together these used 47 vCPU-minutes."]}}